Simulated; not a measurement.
{"formula": "IrPt2B2", "space_group": "C2/m", "property": "Bader charges", "method": {"name": "r²SCAN, with Bader's analysis of the density", "program": "our DFT code", "known_error": "In our tests on over 100 crystals, our DFT code's and VASP's mean charges of an element differed by 0.01 e in the median, and by about 0.3 e at most, in perchlorates, where our DFT code's match a calculation with all the electrons."}, "notes": ["A Bader charge is not an oxidation state: in a salt it's usually smaller, and in an alloy it also counts how the atoms share the space.", "Our own script averages the atoms' charges, and gives any maximum of the density on a bond between two like atoms of a non-metal or metalloid to those atoms.", "Electrons between the atoms, as in an electride, count as an atom's unless the density has a maximum there.", "The values leave out spin–orbit coupling."], "values": {"mean_charges_e": {"Ir": -0.26, "Pt": -0.32, "B": 0.45}, "mean_basin_volumes_Å3": {"Ir": 15.2, "Pt": 17.1, "B": 5.8}}, "structure": {"cell": {"a": 12.499, "b": 3.569, "c": 5.593, "beta": 102.45}, "sites": [["Ir", "4i", 0.2261, 0, 0.1945], ["Pt", "4i", 0.0972, 0, 0.7004], ["Pt", "4i", 0.4347, 0, 0.7526], ["B", "4i", 0.2551, 0, 0.5803], ["B", "4i", 0.3828, 0, 0.0819]], "relaxed_in": "r²SCAN", "starting_structure": "a calculated one from the Alexandria database"}, "ground_state": {"method": "r²SCAN", "program": "our DFT code", "energy_above_hull_meV_per_atom": 75, "magnetic_order": "none"}, "run_times": {"this_property": ["Our DFT code, r²SCAN single point with Bader charges (10 atoms, 756 k-points): 19 s on 16 vCPUs (AMD EPYC)."]}}